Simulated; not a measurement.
{"formula": "VP4", "space_group": "C2/c", "property": "surface energy and band edges", "of": {"face": "(0 1 0)", "termination": "2 P, with 2 P at 1.56 Å and V at 1.79 Å beneath it as cut"}, "method": {"name": "r²SCAN on a slab, with HSE06 for the band edges that are marked so", "program": "dft", "known_error": "Magnets with a gap are untested, and on ten faces of other crystals ionisation energies were on average 0.8 eV too low in r²SCAN and 0.4 eV off in HSE06, and up to 1.7 and 1.1 too low."}, "notes": ["The slab was started in the crystal's magnetic order, and no other was tried at the face.", "The band edges given are the crystal's own.", "Broken P–P bonds may be left dangling, and a face that rebonds can have a far lower energy and other band edges.", "The surface stress is rough: in our test on one face of a metal, it went from 0.8 to 1.9 N/m with the mesh and the thickness.", "The moments are sizes, for each element's outermost atoms, however deep those lie. Each is within a sphere whose radius is about 0.4 of its atom's shortest bond, so a change in that bond at the face changes the value by that alone.", "The cut breaks 20.1 P–P (2.22 to 2.24 Å) bonds per nm², for the two new faces together.", "The slab's atoms weren't shaken in DFT, so any distortion that orders the orbitals at the face may have been missed. In our tests with a U on six faces whose ions have a choice of orbitals, shaking lowered two surface energies, by 12 and 23%.", "The slab is bare and stoichiometric. A learned potential (PET-OMat) chose its cut and starting positions, from which r²SCAN relaxed it, with its middle held. A reconstruction may have been missed.", "The remaining notes are on the crystal's structure and ground state.", "r²SCAN can choose the wrong magnetic order, or give one to a crystal that really has none."], "caution": "Some of these results are doubtful; see the notes after them.", "values": {"surface_energy_J_per_m2": 1.32, "ionisation_energy_eV": 4.87, "electron_affinity_eV": 4.58, "ionisation_energy_hse06_eV": 5.28, "electron_affinity_hse06_eV": 4.25, "work_function_eV": 4.62, "gap_at_face_eV": 0.0, "tensile_surface_stress_averaged_over_directions_N_per_m": 2.3, "outer_atoms_move_out_from_slab_middle_A": {"P": {"least": -1.3, "greatest": -0.61}}, "moment_within_spheres_of_topmost_atoms_μB": {"V": {"least": 1.31, "greatest": 1.73}}, "their_moment_within_spheres_in_the_crystal_μB": {"V": 1.62}}, "structure": {"cell": {"a": 5.308, "b": 11.088, "c": 6.072, "beta": 112.01}, "sites": [["V", "4e", 0, 0.0678, 0.25], ["P", "8f", 0.2227, 0.4112, 0.3228], ["P", "8f", 0.223, 0.2705, 0.8135]], "relaxed_in": "r²SCAN", "starting_structure": "a measured one from the Crystallography Open Database", "slab": {"atoms": 80, "thickness_A": 22.2, "surface_cell": {"a": 6.39, "b": 9.44, "gamma": 81.7}}}, "ground_state": {"method": "r²SCAN", "program": "dft", "energy_above_hull_meV_per_atom": 0, "magnetic_order": "antiferromagnetic"}, "notes_on_the_results": {"notes": ["Relaxing forms new P–P bonds of 2.23 Å in place of severed ones, and doubles the face's cell.", "It moves P atoms by up to 2.6 Å, so the values are of a face that has rearranged, and may no longer end as it was cut.", "The slab has next to no gap. That may be because its faces have states of their own, but also because its d or f electrons have filled other orbitals than in the crystal, so all its values are doubtful.", "HSE06 was run on a mesh that is coarse for a slab with no gap, so its band edges are less sure.", "The surface stress isn't converged with thickness: a thinner slab gives 2.7 N/m.", "The remaining notes are on the crystal's structure and ground state.", "Calculated moments can open a gap as narrow as this crystal's in one that is really a metal, as r²SCAN's do in TaSe₂, though a real gap may also be wider."]}, "run_times": {"this_property": ["The learned potential PET-OMat, first guess at the structure, which DFT may not use (20 atoms): 10 s on 4 vCPUs (AMD EPYC).", "The learned potential PET-OMat, screening and relaxations of candidate slabs, 4 runs: from 71 s (at most 96 atoms, 1 face) to 3.7 min (at most 96 atoms, 12 faces) on 16 vCPUs, summing to 8.6 min.", "r²SCAN relaxation in a fixed cell, 7 runs (spin-polarised, cell with vacuum): from 34 s (40 atoms, 10 k-points, 6 steps) to 5.8 min (80 atoms, 24 k-points, 8 steps) on 16 vCPUs (AMD EPYC), summing to 12 min.", "r²SCAN single point, 12 runs (spin-polarised): from 11 s (20 atoms, 108 k-points) to 3.5 min (80 atoms, 54 k-points, cell with vacuum) on 16 vCPUs (AMD EPYC), summing to 11 min.", "r²SCAN single point with band energies, 4 runs (spin-polarised): from 9 s (20 atoms, 72 k-points, bands at 1 k-point) to 4.2 min (80 atoms, 54 k-points, bands at 17 k-points, cell with vacuum) on 16 vCPUs (AMD EPYC), summing to 9.2 min.", "r²SCAN single point with band energies (20 atoms, 24 k-points, bands at 1 k-point, spin-polarised): 16 s on 4 vCPUs (AMD EPYC).", "HSE06 single point with band energies (20 atoms, 24 k-points, bands at 5 k-points, spin-polarised): 66 s on 16 vCPUs (AMD EPYC).", "HSE06 single point, 2 runs (40 atoms, spin-polarised, cell with vacuum): 54 min (8 k-points) and 2.0 h (12 k-points) on 16 vCPUs (AMD EPYC).", "HSE06 single point, unfinished (60 atoms, 6 k-points, spin-polarised, cell with vacuum): 5.1 h on 16 vCPUs (AMD EPYC).", "Together these used 139 vCPU-hours.", "These runs were for 3 cuts of its faces together."]}}